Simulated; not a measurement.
{"material": "Ru on ZnS(110)", "family": "semiconductors under one contact", "design": {"semiconductor": "ZnS", "face": "(110)", "contact": "Ru"}, "name": "Ru on ZnS(110)", "semiconductor": "ZnS", "semiconductor_face": "(110)", "contact": "Ru", "contact_structure": "hcp", "contact_space_group": "P6_3/mmc", "spin": "none, so any magnetic order is left out", "terminating_element": null, "segregated_element": null, "method": "Periodic cells of alternating semiconductor and contact, each with two interfaces and its own orientation of the contact, which takes the strain. The learned potential PET-MAD chose each cell's endings and arrangement. Our DFT code then relaxed all but the semiconductor's middle in r²SCAN (PAW, 480 eV). A barrier joins r²SCAN's Fermi level to the bulk's HSE06 band edges through the electrostatic potential in that middle, with spin–orbit coupling in the valence edge. It and the interface energy are means of the cell's two interfaces. The interface energy is against the bulk semiconductor and the strained contact, whose strain energy is the learned potential's, at the chemical potentials given, which are in the middle of any range that is left free, and against the pure element for any added atoms. That with no reservoir has each cell at the potentials that favour it least, of those that the two crystals allow. A relaxation has settled once its forces are under 0.12 eV/Å and the next step promises under 0.03 eV, or once they are under 0.35 eV/Å and two steps have gained under 0.03 eV.", "check_against_measurements": {"summary": "The calculated electron barriers were compared with 84 published values, for cleanly laid metals and a few silicides on 16 semiconductors, and their difference between two semiconductors under one contact was 0.42 eV off (root mean square), or 0.38 eV without two partly finished cases. Diamond, SiC, GaN and ZnO were then set aside, as their barriers had been 0.6 to 1.2 eV off in separate checks of changing the contact, and on the other eleven it was 0.30 eV off, against 0.58 eV for predicting none, with barriers that were 0.16 eV too low on average, and nearly 0.4 eV on ZnS, ZnTe and CdTe. The difference between two contacts on one III–V crystal was worse than predicting none, and so was that between two nitrides or other such compounds on Si or Ge. On Ge, counting a later comparison, six of the seven contacts that were calculated under 0.35 eV measure 0.49 to 0.60. The ordered alloys, InAs, GaSb, AlSb, AlP, BP, BAs, BeTe, CdSe, the polar faces of CdS, compound contacts on any of these but Si and Ge, hole barriers, interface energies and the effect of changing the face are unchecked.", "properties": {"electron barrier": {"bar": "missed, with an error in a change of 0.42 eV, against a bar of 0.40 and 1.50 for predicting no change, once two partly finished cases are counted", "least_change_taken_as_resolved": "0.45 eV"}}, "failed": {"a barrier's change between two contacts on one III–V crystal": "an error in a change of 0.22 eV, against a bar of 0.40 and 0.17 for predicting no change", "a barrier's change between two nitrides or other such compounds on Si or Ge": "an error in a change of 0.36 eV, against a bar of 0.40 and 0.26 for predicting no change"}}, "notes": ["every interface is clean and at 0 K; the search lets the outer 3 to 4 Å of each crystal mix, which for a reactive metal can take up most or all of the contact, as that may be only 11 Å thick", "the search is short and can miss the lowest arrangement, and the barriers have no image lowering or band bending", "the k-mesh is shifted to leave out the zone's centre, so states at a band's very edge aren't sampled; a negative barrier means that the Fermi level lies in the band, and its size is rough", "VASP supplied the band edges' small steps from the k-mesh to the true extrema, and the spin–orbit shift"], "caution": "Some of these results are doubtful; see the notes after them.", "electron_barrier_eV": 1.34, "hole_barrier_eV": 2.02, "hse06_band_gap_eV": 3.36, "interface_energy_J_per_m2": 1.86, "interface_energy_with_no_reservoir_J_per_m2": 2.24, "values_are": "means over the cells", "cells_without_a_result": 0, "barrier_standard_error_eV": 0.16, "barrier_standard_error_is": "from these cells' scatter", "chemical_potentials_against_the_elements_eV": {"Zn": -0.98, "S": -0.98, "Ru": 0.0}, "cells": [{"contact_face": "(0001)", "contact_strains_percent": [1.7, -0.4], "area_angstrom2": 102.6, "formula": "Ru111S66Zn60", "electron_barrier_eV": 1.59, "hole_barrier_eV": 1.77, "interface_energy_J_per_m2": 1.72, "k_mesh": [6, 2, 1], "largest_force_eV_per_angstrom": 0.098, "relaxation_settled": true, "thickest_mixed_layer_angstrom": 0.1, "contact_atoms": 111, "contact_atoms_over_3.6_angstrom_from_the_semiconductors": 77, "structure_from_the_learned_potential": {"lattice_angstrom": [[0.0, 5.388, 0.0], [-19.049, 0.0, 0.0], [-1.468, 2.703, 39.542]], "species": ["Ru", "Ru", "Ru", "Ru", "Ru", "Ru", "Ru", "Ru", "Ru", "Ru", "Ru", "Ru", "Ru", "Ru", "Ru", "Ru", "Ru", "Ru", "Ru", "Ru", "Ru", "Ru", "Ru", "Ru", "Ru", "Ru", "Ru", "Ru", "Zn", "Ru", "Ru", "Ru", "S", "S", "S", "S", "S", "S", "Zn", "Zn", "S", "S", "Zn", "Zn", "S", "S", "S", "Zn", "Zn", "Zn", "Zn", "Zn", "Zn", "Zn", "Zn", "S", "S", "S", "S", "S", "S", "S", "S", "S", "S", "Zn", "Zn", "Zn", "Zn", "Zn", "S", "S", "S", "S", "S", "Zn", "Zn", "Zn", "Zn", "Zn", "S", "S", "S", "S", "S", "Zn", "Zn", "Zn", "Zn", "Zn", "S", "S", "S", "S", "S", "Zn", "Zn", "Zn", "Zn", "Zn", "S", "S", "S", "S", "S", "Zn", "Zn", "Zn", "Zn", "Zn", "S", "S", "S", "S", "S", "Zn", "Zn", "Zn", "Zn", "Zn", "S", "S", "S", "S", "S", "Zn", "Zn", "Zn", "Zn", "Zn", "S", "S", "S", "S", "Zn", "S", "Zn", "Zn", "Zn", "Zn", "Zn", "Zn", "S", "S", "Zn", "Zn", "Zn", "S", "S", "S", "Zn", "Zn", "S", "S", "S", "S", "S", "Ru", "Ru", "Ru", "Ru", "Ru", "Ru", "Ru", "Ru", "Ru", "Ru", "Ru", "Ru", "Ru", "Ru", "Ru", "Ru", "Ru", "Ru", "Ru", "Ru", "Ru", "Ru", "Ru", "Ru", "Ru", "Ru", "Ru", "Ru", "Ru", "Ru", "Ru", "Ru", "Ru", "Ru", "Ru", "Ru", "Ru", "Ru", "Ru", "Ru", "Ru", "Ru", "Ru", "Ru", "Ru", "Ru", "Ru", "Ru", "Ru", "Ru", "Ru", "Ru", "Ru", "Ru", "Ru", "Ru", "Ru", "Ru", "Ru", "Ru", "Ru", "Ru", "Ru", "Ru", "Ru", "Ru", "Ru", "Ru", "Ru", "Ru", "Ru", "Ru", "Ru", "Ru", "Ru", "Ru", "Ru", "Ru", "Ru", "Ru"], "cartesian_positions_angstrom": [[-6.845, 5.164, -15.642], [-11.657, 5.153, -15.633], [-6.874, 2.447, -15.604], [-9.256, 3.814, -15.634], [-4.508, 1.1, -15.586], [-11.685, 2.457, -15.621], [-2.116, 5.145, -15.602], [-4.504, 3.8, -15.583], [-9.243, 1.107, -15.618], [-18.779, 3.83, -15.585], [-18.77, 1.138, -15.583], [-2.098, 2.438, -15.579], [-14.012, 1.154, -15.58], [-14.025, 3.828, -15.57], [-16.435, 2.488, -15.551], [-16.423, 5.162, -15.532], [-10.039, 2.454, -13.603], [-10.102, 5.142, -13.588], [-0.553, 5.215, -13.536], [-2.91, 3.797, -13.516], [-14.852, 5.195, -13.519], [-17.215, 1.147, -13.504], [-14.865, 2.506, -13.504], [-0.48, 2.476, -13.492], [-12.421, 1.096, -13.506], [-12.441, 3.766, -13.502], [-2.897, 1.05, -13.503], [-7.742, 3.786, -13.491], [-5.285, 2.427, -13.371], [-7.759, 1.129, -13.404], [-5.256, 5.124, -13.355], [-17.171, 3.848, -13.288], [-6.952, 5.102, -11.829], [-11.593, 5.079, -11.812], [-8.653, 2.543, -11.815], [-3.61, 5.065, -11.731], [-18.916, 3.966, -11.71], [-15.45, 3.954, -11.639], [-2.063, 2.342, -11.468], [-13.344, 2.284, -11.441], [-17.154, 1.369, -9.781], [-5.666, 1.593, -9.56], [-18.954, 5.4, -9.556], [-15.381, 5.361, -9.538], [-9.54, 1.285, -9.415], [-1.829, 1.376, -9.442], [-13.424, 1.291, -9.419], [-11.43, 5.472, -9.365], [-3.873, 0.241, -9.345], [-7.503, 0.27, -9.313], [-17.157, 2.565, -7.777], [-9.508, 2.68, -7.615], [-5.691, 2.735, -7.592], [-13.395, 2.694, -7.553], [-1.865, 2.764, -7.567], [-18.996, 4.041, -7.673], [-15.298, 4.005, -7.658], [-3.776, 4.091, -7.628], [-7.606, 4.062, -7.63], [-11.465, 3.98, -7.619], [-13.356, 1.312, -5.695], [-9.528, 1.347, -5.693], [-5.708, 1.358, -5.707], [-1.881, 1.353, -5.715], [-17.146, 1.361, -5.755], [-11.426, -0.011, -5.721], [-7.619, 0.004, -5.71], [-3.802, 0.024, -5.697], [0.027, -0.011, -5.732], [-15.276, -0.026, -5.733], [-11.43, 4.041, -3.81], [-7.62, 4.041, -3.81], [-3.81, 4.041, -3.81], [0.0, 4.041, -3.81], [-15.24, 4.041, -3.81], [-9.525, 2.694, -3.81], [-5.715, 2.694, -3.81], [-1.905, 2.694, -3.81], [-17.144, 2.694, -3.81], [-13.335, 2.694, -3.81], [-9.525, 1.347, -1.905], [-5.715, 1.347, -1.905], [-1.905, 1.347, -1.905], [-17.144, 1.347, -1.905], [-13.335, 1.347, -1.905], [-7.62, 0.0, -1.905], [-3.81, 0.0, -1.905], [0.0, 0.0, -1.905], [-15.24, 0.0, -1.905], [-11.43, 0.0, -1.905], [-7.62, 4.041, 0.0], [-3.81, 4.041, 0.0], [0.0, 4.041, 0.0], [-15.24, 4.041, 0.0], [-11.43, 4.041, 0.0], [-5.715, 2.694, 0.0], [-1.905, 2.694, 0.0], [-17.144, 2.694, 0.0], [-13.335, 2.694, 0.0], [-9.525, 2.694, 0.0], [-5.715, 1.347, 1.905], [-1.905, 1.347, 1.905], [-17.144, 1.347, 1.905], [-13.335, 1.347, 1.905], [-9.525, 1.347, 1.905], [-3.81, 0.0, 1.905], [0.0, 0.0, 1.905], [-15.24, 0.0, 1.905], [-11.43, 0.0, 1.905], [-7.62, 0.0, 1.905], [-3.81, 4.041, 3.81], [0.0, 4.041, 3.81], [-15.24, 4.041, 3.81], [-11.43, 4.041, 3.81], [-7.62, 4.041, 3.81], [-1.905, 2.694, 3.81], [-17.144, 2.694, 3.81], [-13.335, 2.694, 3.81], [-9.525, 2.694, 3.81], [-5.715, 2.694, 3.81], [-1.904, 1.35, 5.684], [-17.107, 1.344, 5.696], [-13.308, 1.352, 5.775], [-9.562, 1.344, 5.757], [-5.745, 1.341, 5.683], [0.022, 0.037, 5.668], [-15.179, -0.016, 5.737], [-11.439, -0.068, 5.788], [-7.678, -0.002, 5.715], [-3.826, 0.035, 5.668], [0.003, 4.073, 7.563], [-7.68, 4.008, 7.609], [-3.818, 4.082, 7.572], [-15.18, 4.011, 7.658], [-5.749, 2.767, 7.514], [-11.432, 3.967, 7.731], [-17.107, 2.76, 7.542], [-1.913, 2.748, 7.533], [-9.55, 2.56, 7.786], [-13.308, 2.544, 7.834], [-0.152, 0.248, 9.223], [-3.674, 0.243, 9.258], [-5.73, 1.312, 9.322], [-17.148, 1.328, 9.375], [-7.694, 5.38, 9.465], [-15.171, 5.386, 9.531], [-11.391, 5.415, 9.572], [-1.916, 1.649, 9.519], [-9.495, 1.325, 9.762], [-13.323, 1.286, 9.81], [-5.349, 2.3, 11.295], [-17.73, 2.293, 11.324], [-7.481, 3.942, 11.483], [-15.438, 3.952, 11.578], [-0.276, 5.028, 11.573], [-10.951, 3.906, 11.627], [-3.703, 5.052, 11.637], [-9.14, 3.856, 13.151], [-1.97, 5.111, 13.172], [-9.189, 1.159, 13.325], [-18.703, 1.045, 13.333], [-16.218, 2.484, 13.342], [-11.578, 2.471, 13.34], [-4.411, 3.726, 13.335], [-4.375, 1.086, 13.333], [-16.268, 5.223, 13.352], [-18.688, 3.752, 13.343], [-6.836, 5.196, 13.344], [-11.586, 5.267, 13.352], [-2.026, 2.426, 13.359], [-6.841, 2.508, 13.349], [-13.932, 3.852, 13.373], [-13.885, 1.154, 13.375], [-8.377, 5.182, 15.36], [-8.392, 2.497, 15.384], [-1.214, 3.798, 15.395], [-1.221, 1.094, 15.396], [-5.98, 3.835, 15.401], [-10.747, 3.846, 15.405], [-5.96, 1.15, 15.406], [-13.109, 2.484, 15.419], [-3.584, 2.442, 15.415], [-15.488, 1.142, 15.424], [-17.869, 5.144, 15.417], [-13.114, 5.192, 15.423], [-17.842, 2.432, 15.421], [-10.721, 1.157, 15.415], [-15.498, 3.842, 15.428], [-3.592, 5.138, 15.448], [-2.001, 2.464, 17.57], [-2.008, 5.155, 17.546], [-18.685, 1.115, 17.552], [-16.29, 2.479, 17.576], [-18.68, 3.802, 17.553], [-16.299, 5.177, 17.574], [-13.92, 1.136, 17.577], [-11.532, 2.49, 17.553], [-13.919, 3.831, 17.565], [-11.531, 5.184, 17.55], [-9.14, 1.135, 17.559], [-6.782, 2.482, 17.543], [-9.156, 3.835, 17.532], [-6.781, 5.18, 17.546], [-4.387, 1.117, 17.567], [-4.393, 3.805, 17.56], [-3.586, 2.466, 19.688], [-3.585, 5.157, 19.692], [-1.202, 1.122, 19.688], [-17.876, 2.469, 19.69], [-1.2, 3.82, 19.691], [-17.88, 5.167, 19.686], [-15.501, 1.135, 19.699], [-13.111, 2.48, 19.674], [-15.499, 3.829, 19.694], [-13.108, 5.173, 19.676], [-10.723, 1.133, 19.672], [-8.342, 2.48, 19.678], [-10.723, 3.829, 19.671], [-8.341, 5.168, 19.671], [-5.967, 1.125, 19.676], [-5.97, 3.824, 19.671], [-2.003, 2.479, 21.81], [-2.0, 5.172, 21.81], [-18.676, 1.135, 21.834], [-16.308, 2.489, 21.826], [-18.663, 3.823, 21.814], [-16.31, 5.181, 21.827], [-13.921, 1.131, 21.796], [-11.535, 2.479, 21.784], [-13.917, 3.821, 21.789], [-11.537, 5.167, 21.79], [-9.137, 1.121, 21.808], [-6.75, 2.469, 21.813], [-9.144, 3.823, 21.803], [-6.763, 5.162, 21.832], [-4.392, 1.109, 21.816], [-4.395, 3.816, 21.821]]}, "structure_relaxed_in_r2scan": {"lattice_angstrom": [[0.0, 5.388, 0.0], [-19.049, 0.0, 0.0], [-1.471, 2.704, 39.496]], "species": ["Ru", "Ru", "Ru", "Ru", "Ru", "Ru", "Ru", "Ru", "Ru", "Ru", "Ru", "Ru", "Ru", "Ru", "Ru", "Ru", "Ru", "Ru", "Ru", "Ru", "Ru", "Ru", "Ru", "Ru", "Ru", "Ru", "Ru", "Ru", "Zn", "Ru", "Ru", "Ru", "S", "S", "S", "S", "S", "S", "Zn", "Zn", "S", "S", "Zn", "Zn", "S", "S", "S", "Zn", "Zn", "Zn", "Zn", "Zn", "Zn", "Zn", "Zn", "S", "S", "S", "S", "S", "S", "S", "S", "S", "S", "Zn", "Zn", "Zn", "Zn", "Zn", "S", "S", "S", "S", "S", "Zn", "Zn", "Zn", "Zn", "Zn", "S", "S", "S", "S", "S", "Zn", "Zn", "Zn", "Zn", "Zn", "S", "S", "S", "S", "S", "Zn", "Zn", "Zn", "Zn", "Zn", "S", "S", "S", "S", "S", "Zn", "Zn", "Zn", "Zn", "Zn", "S", "S", "S", "S", "S", "Zn", "Zn", "Zn", "Zn", "Zn", "S", "S", "S", "S", "S", "Zn", "Zn", "Zn", "Zn", "Zn", "S", "S", "S", "S", "Zn", "S", "Zn", "Zn", "Zn", "Zn", "Zn", "Zn", "S", "S", "Zn", "Zn", "Zn", "S", "S", "S", "Zn", "Zn", "S", "S", "S", "S", "S", "Ru", "Ru", "Ru", "Ru", "Ru", "Ru", "Ru", "Ru", "Ru", "Ru", "Ru", "Ru", "Ru", "Ru", "Ru", "Ru", "Ru", "Ru", "Ru", "Ru", "Ru", "Ru", "Ru", "Ru", "Ru", "Ru", "Ru", "Ru", "Ru", "Ru", "Ru", "Ru", "Ru", "Ru", "Ru", "Ru", "Ru", "Ru", "Ru", "Ru", "Ru", "Ru", "Ru", "Ru", "Ru", "Ru", "Ru", "Ru", "Ru", "Ru", "Ru", "Ru", "Ru", "Ru", "Ru", "Ru", "Ru", "Ru", "Ru", "Ru", "Ru", "Ru", "Ru", "Ru", "Ru", "Ru", "Ru", "Ru", "Ru", "Ru", "Ru", "Ru", "Ru", "Ru", "Ru", "Ru", "Ru", "Ru", "Ru", "Ru"], "cartesian_positions_angstrom": [[-6.852, 5.166, -15.64], [-11.655, 5.151, -15.624], [-6.871, 2.452, -15.619], [-9.27, 3.827, -15.628], [-4.535, 1.106, -15.611], [-11.681, 2.45, -15.605], [-2.105, 5.15, -15.618], [-4.522, 3.799, -15.612], [-9.255, 1.105, -15.605], [-18.8, 3.825, -15.61], [-18.774, 1.135, -15.546], [-2.093, 2.45, -15.577], [-14.02, 1.125, -15.569], [-14.034, 3.835, -15.572], [-16.432, 2.475, -15.548], [-16.43, 5.168, -15.533], [-10.041, 2.468, -13.6], [-10.104, 5.149, -13.573], [-0.558, 5.195, -13.53], [-2.911, 3.806, -13.532], [-14.846, 5.171, -13.522], [-17.208, 1.143, -13.505], [-14.848, 2.518, -13.511], [-0.499, 2.485, -13.488], [-12.425, 1.085, -13.49], [-12.436, 3.772, -13.494], [-2.89, 1.033, -13.517], [-7.756, 3.777, -13.508], [-5.287, 2.436, -13.403], [-7.765, 1.166, -13.416], [-5.246, 5.136, -13.368], [-17.146, 3.838, -13.29], [-6.964, 5.115, -11.877], [-11.581, 5.065, -11.799], [-8.654, 2.557, -11.807], [-3.61, 5.07, -11.754], [-18.896, 3.975, -11.708], [-15.459, 3.939, -11.646], [-2.067, 2.311, -11.472], [-13.298, 2.293, -11.445], [-17.156, 1.37, -9.787], [-5.669, 1.593, -9.566], [-18.951, 5.405, -9.539], [-15.378, 5.381, -9.525], [-9.543, 1.262, -9.387], [-1.833, 1.38, -9.43], [-13.42, 1.31, -9.421], [-11.441, 5.459, -9.364], [-3.875, 0.244, -9.334], [-7.504, 0.274, -9.286], [-17.156, 2.565, -7.784], [-9.507, 2.683, -7.615], [-5.692, 2.727, -7.593], [-13.392, 2.7, -7.547], [-1.868, 2.77, -7.56], [-18.997, 4.038, -7.665], [-15.296, 4.007, -7.659], [-3.781, 4.089, -7.623], [-7.6, 4.054, -7.616], [-11.467, 3.979, -7.605], [-13.359, 1.313, -5.693], [-9.528, 1.347, -5.686], [-5.707, 1.357, -5.703], [-1.882, 1.354, -5.712], [-17.145, 1.362, -5.755], [-11.424, -0.006, -5.721], [-7.622, 0.006, -5.708], [-3.802, 0.025, -5.695], [0.029, -0.009, -5.73], [-15.278, -0.025, -5.735], [-11.43, 4.041, -3.81], [-7.62, 4.041, -3.81], [-3.81, 4.041, -3.81], [0.0, 4.041, -3.81], [-15.24, 4.041, -3.81], [-9.525, 2.694, -3.81], [-5.715, 2.694, -3.81], [-1.905, 2.694, -3.81], [-17.144, 2.694, -3.81], [-13.335, 2.694, -3.81], [-9.525, 1.347, -1.905], [-5.715, 1.347, -1.905], [-1.905, 1.347, -1.905], [-17.144, 1.347, -1.905], [-13.335, 1.347, -1.905], [-7.62, 0.0, -1.905], [-3.81, 0.0, -1.905], [0.0, 0.0, -1.905], [-15.24, 0.0, -1.905], [-11.43, 0.0, -1.905], [-7.62, 4.041, 0.0], [-3.81, 4.041, 0.0], [0.0, 4.041, 0.0], [-15.24, 4.041, 0.0], [-11.43, 4.041, 0.0], [-5.715, 2.694, 0.0], [-1.905, 2.694, 0.0], [-17.144, 2.694, 0.0], [-13.335, 2.694, 0.0], [-9.525, 2.694, 0.0], [-5.715, 1.347, 1.905], [-1.905, 1.347, 1.905], [-17.144, 1.347, 1.905], [-13.335, 1.347, 1.905], [-9.525, 1.347, 1.905], [-3.81, 0.0, 1.905], [0.0, 0.0, 1.905], [-15.24, 0.0, 1.905], [-11.43, 0.0, 1.905], [-7.62, 0.0, 1.905], [-3.81, 4.041, 3.81], [0.0, 4.041, 3.81], [-15.24, 4.041, 3.81], [-11.43, 4.041, 3.81], [-7.62, 4.041, 3.81], [-1.905, 2.694, 3.81], [-17.144, 2.694, 3.81], [-13.335, 2.694, 3.81], [-9.525, 2.694, 3.81], [-5.715, 2.694, 3.81], [-1.904, 1.352, 5.684], [-17.11, 1.347, 5.697], [-13.308, 1.353, 5.772], [-9.56, 1.347, 5.759], [-5.745, 1.344, 5.685], [0.022, 0.039, 5.667], [-15.179, -0.013, 5.737], [-11.438, -0.066, 5.788], [-7.679, -0.001, 5.718], [-3.826, 0.037, 5.669], [-0.0, 4.076, 7.563], [-7.672, 4.009, 7.614], [-3.814, 4.085, 7.572], [-15.185, 4.013, 7.653], [-5.74, 2.769, 7.52], [-11.433, 3.972, 7.729], [-17.112, 2.766, 7.543], [-1.914, 2.747, 7.535], [-9.549, 2.571, 7.791], [-13.313, 2.553, 7.83], [-0.159, 0.253, 9.22], [-3.662, 0.233, 9.271], [-5.719, 1.317, 9.331], [-17.155, 1.333, 9.372], [-7.696, 5.393, 9.461], [-15.169, 5.39, 9.524], [-11.397, 5.446, 9.551], [-1.916, 1.658, 9.525], [-9.496, 1.328, 9.763], [-13.326, 1.295, 9.802], [-5.321, 2.3, 11.3], [-17.719, 2.272, 11.338], [-7.501, 3.946, 11.504], [-15.394, 3.975, 11.589], [-0.266, 5.043, 11.597], [-10.948, 3.902, 11.643], [-3.674, 5.047, 11.658], [-9.124, 3.849, 13.173], [-1.936, 5.135, 13.186], [-9.181, 1.149, 13.344], [-18.685, 1.042, 13.366], [-16.224, 2.503, 13.347], [-11.576, 2.464, 13.35], [-4.414, 3.726, 13.334], [-4.386, 1.088, 13.331], [-16.265, 5.201, 13.37], [-18.674, 3.777, 13.366], [-6.82, 5.165, 13.375], [-11.584, 5.258, 13.366], [-2.01, 2.429, 13.365], [-6.813, 2.528, 13.361], [-13.929, 3.847, 13.406], [-13.862, 1.149, 13.383], [-8.392, 5.178, 15.375], [-8.39, 2.488, 15.381], [-1.224, 3.792, 15.403], [-1.231, 1.104, 15.406], [-5.98, 3.829, 15.407], [-10.756, 3.837, 15.447], [-5.969, 1.133, 15.409], [-13.107, 2.48, 15.43], [-3.578, 2.444, 15.39], [-15.487, 1.142, 15.419], [-17.876, 5.143, 15.439], [-13.112, 5.188, 15.431], [-17.847, 2.448, 15.429], [-10.73, 1.152, 15.412], [-15.502, 3.841, 15.454], [-3.608, 5.146, 15.469], [-2.003, 2.465, 17.573], [-2.005, 5.149, 17.526], [-18.682, 1.123, 17.532], [-16.287, 2.468, 17.544], [-18.682, 3.797, 17.532], [-16.292, 5.183, 17.546], [-13.916, 1.13, 17.562], [-11.529, 2.479, 17.537], [-13.914, 3.826, 17.56], [-11.526, 5.187, 17.532], [-9.136, 1.135, 17.562], [-6.785, 2.472, 17.5], [-9.145, 3.831, 17.522], [-6.783, 5.175, 17.54], [-4.386, 1.128, 17.531], [-4.383, 3.798, 17.524], [-3.597, 2.472, 19.655], [-3.596, 5.158, 19.687], [-1.214, 1.116, 19.66], [-17.886, 2.466, 19.67], [-1.213, 3.818, 19.683], [-17.885, 5.171, 19.662], [-15.511, 1.13, 19.686], [-13.127, 2.473, 19.656], [-15.505, 3.826, 19.684], [-13.122, 5.173, 19.67], [-10.733, 1.129, 19.659], [-8.351, 2.476, 19.666], [-10.734, 3.831, 19.677], [-8.359, 5.166, 19.667], [-5.969, 1.132, 19.646], [-5.973, 3.81, 19.645], [-1.992, 2.484, 21.807], [-1.998, 5.157, 21.793], [-18.668, 1.128, 21.821], [-16.315, 2.492, 21.803], [-18.672, 3.824, 21.784], [-16.306, 5.171, 21.826], [-13.913, 1.126, 21.805], [-11.54, 2.478, 21.761], [-13.918, 3.817, 21.792], [-11.536, 5.165, 21.785], [-9.142, 1.138, 21.805], [-6.768, 2.466, 21.778], [-9.138, 3.809, 21.785], [-6.759, 5.162, 21.771], [-4.388, 1.111, 21.793], [-4.391, 3.823, 21.811]]}}, {"contact_face": "(10-11)", "contact_strains_percent": [4.3, -0.2], "area_angstrom2": 82.1, "formula": "Ru84S58Zn55", "electron_barrier_eV": 0.94, "hole_barrier_eV": 2.42, "interface_energy_J_per_m2": 1.73, "rough_electron_barriers_at_the_semiconductors_upper_and_lower_faces_from_the_field_in_its_middle_eV": [1.16, 0.72], "k_mesh": [4, 2, 1], "largest_force_eV_per_angstrom": 0.109, "relaxation_settled": true, "thickest_mixed_layer_angstrom": 0.0, "contact_atoms": 84, "contact_atoms_over_3.6_angstrom_from_the_semiconductors": 54, "structure_from_the_learned_potential": {"lattice_angstrom": [[3.81, 5.388, 0.0], [-11.43, 5.388, 0.0], [3.662, -1.823, 41.067]], "species": ["Ru", "Ru", "Ru", "Ru", "Ru", "Ru", "Ru", "Ru", "Ru", "Ru", "Ru", "Ru", "Ru", "Ru", "Ru", "Ru", "Ru", "Ru", "Ru", "Ru", "Ru", "Ru", "Ru", "Ru", "S", "S", "S", "S", "Zn", "Zn", "S", "Zn", "Zn", "Zn", "Zn", "Zn", "S", "S", "Zn", "S", "S", "S", "S", "S", "S", "Zn", "Zn", "Zn", "Zn", "Zn", "Zn", "Zn", "Zn", "S", "S", "S", "S", "S", "S", "S", "S", "Zn", "Zn", "Zn", "Zn", "S", "S", "S", "S", "Zn", "Zn", "Zn", "Zn", "S", "S", "S", "S", "Zn", "Zn", "Zn", "Zn", "S", "S", "S", "S", "Zn", "Zn", "Zn", "Zn", "S", "S", "S", "S", "Zn", "Zn", "Zn", "Zn", "S", "S", "S", "S", "Zn", "Zn", "Zn", "Zn", "S", "S", "S", "S", "Zn", "Zn", "Zn", "Zn", "S", "S", "Zn", "Zn", "S", "S", "Zn", "Zn", "Zn", "S", "Zn", "Zn", "S", "S", "S", "Zn", "Zn", "Zn", "Zn", "S", "S", "S", "S", "S", "Ru", "Ru", "Ru", "Ru", "Ru", "Ru", "Ru", "Ru", "Ru", "Ru", "Ru", "Ru", "Ru", "Ru", "Ru", "Ru", "Ru", "Ru", "Ru", "Ru", "Ru", "Ru", "Ru", "Ru", "Ru", "Ru", "Ru", "Ru", "Ru", "Ru", "Ru", "Ru", "Ru", "Ru", "Ru", "Ru", "Ru", "Ru", "Ru", "Ru", "Ru", "Ru", "Ru", "Ru", "Ru", "Ru", "Ru", "Ru", "Ru", "Ru", "Ru", "Ru", "Ru", "Ru", "Ru", "Ru", "Ru", "Ru", "Ru", "Ru"], "cartesian_positions_angstrom": [[-1.491, 2.828, -17.624], [-2.738, 8.217, -17.623], [-7.219, 5.53, -17.62], [-2.167, 5.532, -17.594], [-7.814, 8.234, -17.591], [2.928, 5.541, -17.586], [-9.794, 4.842, -17.277], [1.048, 2.126, -17.27], [-5.283, 7.47, -17.26], [-4.055, 2.087, -17.261], [0.39, 4.813, -17.234], [-4.685, 4.834, -17.218], [-7.939, 3.925, -15.683], [-2.871, 3.889, -15.61], [1.552, 6.596, -15.554], [2.208, 3.898, -15.551], [-8.585, 6.601, -15.538], [-3.541, 6.63, -15.331], [-1.033, 5.879, -15.344], [-6.103, 5.799, -15.297], [-11.117, 5.9, -15.277], [-0.357, 3.18, -15.265], [-5.453, 3.135, -15.268], [-6.65, 8.53, -15.245], [-9.414, 4.868, -14.086], [1.39, 2.299, -13.968], [-2.052, 2.668, -13.793], [-5.36, 7.262, -13.764], [0.591, 5.044, -13.639], [-4.238, 4.748, -13.634], [-1.943, 6.973, -13.54], [-6.909, 4.42, -13.389], [-8.166, 9.958, -13.363], [-5.659, 8.029, -11.488], [1.75, 2.659, -11.47], [-1.882, 2.988, -11.444], [0.072, 4.255, -11.457], [-3.891, 4.146, -11.399], [-1.817, 7.97, -11.334], [-7.66, 9.237, -11.307], [-7.546, 3.925, -11.292], [-1.855, 1.461, -9.648], [-9.568, 6.674, -9.609], [-5.729, 6.751, -9.54], [-1.882, 6.685, -9.456], [-7.672, 10.756, -9.512], [-7.61, 5.403, -9.489], [0.086, 5.464, -9.477], [-3.838, 5.419, -9.453], [-9.532, 8.044, -7.656], [-1.874, 2.723, -7.646], [-5.729, 8.1, -7.612], [-1.909, 8.092, -7.581], [0.041, 4.06, -7.637], [-7.65, 9.424, -7.622], [-7.627, 4.05, -7.608], [-3.806, 4.035, -7.606], [-5.716, 6.737, -5.73], [-1.9, 6.725, -5.71], [-9.532, 6.73, -5.74], [-1.898, 1.366, -5.751], [-7.624, 5.394, -5.688], [-3.809, 5.391, -5.69], [-0.01, -0.002, -5.697], [0.017, 5.391, -5.697], [-7.62, 4.041, -3.81], [-3.81, 4.041, -3.81], [-7.62, 9.429, -3.81], [0.0, 4.041, -3.81], [-5.715, 8.082, -3.81], [-5.715, 2.694, -3.81], [-9.525, 8.082, -3.81], [-1.905, 2.694, -3.81], [-5.715, 6.735, -1.905], [-1.905, 6.735, -1.905], [-9.525, 6.735, -1.905], [-1.905, 1.347, -1.905], [-7.62, 5.388, -1.905], [-3.81, 5.388, -1.905], [0.0, 0.0, -1.905], [0.0, 5.388, -1.905], [-7.62, 4.041, 0.0], [-3.81, 4.041, 0.0], [-7.62, 9.429, 0.0], [0.0, 4.041, 0.0], [-5.715, 8.082, 0.0], [-5.715, 2.694, 0.0], [-9.525, 8.082, 0.0], [-1.905, 2.694, 0.0], [-5.715, 6.735, 1.905], [-1.905, 6.735, 1.905], [-9.525, 6.735, 1.905], [-1.905, 1.347, 1.905], [-7.62, 5.388, 1.905], [-3.81, 5.388, 1.905], [0.0, 0.0, 1.905], [0.0, 5.388, 1.905], [-7.62, 4.041, 3.81], [-3.81, 4.041, 3.81], [-7.62, 9.429, 3.81], [0.0, 4.041, 3.81], [-5.715, 8.082, 3.81], [-5.715, 2.694, 3.81], [1.905, 2.694, 3.81], [-1.905, 2.694, 3.81], [-5.674, 6.743, 5.725], [-1.921, 6.738, 5.737], [-9.526, 6.716, 5.71], [-1.927, 1.318, 5.662], [-7.592, 5.408, 5.704], [-3.802, 5.348, 5.749], [-0.014, -0.008, 5.712], [-0.021, 5.369, 5.727], [-7.605, 9.367, 7.595], [-0.068, 3.993, 7.628], [-5.631, 8.175, 7.551], [-9.576, 8.109, 7.564], [-3.81, 4.006, 7.711], [-7.555, 4.148, 7.7], [-1.905, 8.083, 7.631], [-1.921, 2.593, 7.592], [-7.596, 5.715, 9.433], [-1.872, 1.188, 9.361], [-7.624, 10.7, 9.48], [0.096, 5.331, 9.528], [-1.878, 6.591, 9.469], [-9.643, 6.81, 9.502], [-5.617, 6.94, 9.514], [-3.894, 5.388, 9.582], [-1.909, 7.336, 11.577], [-5.191, 7.678, 11.697], [1.306, 2.02, 11.709], [-7.544, 5.331, 11.753], [-1.602, 2.794, 11.744], [-7.442, 9.754, 11.799], [-4.323, 4.85, 12.033], [0.552, 4.99, 12.066], [2.271, 3.876, 13.287], [-2.183, 1.26, 13.337], [-2.783, 3.85, 13.394], [-3.452, 6.587, 13.391], [-7.862, 3.841, 13.407], [-8.492, 6.555, 13.435], [-6.008, 5.8, 13.507], [-0.277, 3.156, 13.604], [-11.053, 5.816, 13.644], [-6.64, 8.532, 13.666], [-0.91, 5.881, 13.691], [-5.347, 3.133, 13.725], [-9.906, 7.638, 15.308], [-3.524, 2.231, 15.342], [-9.256, 4.934, 15.342], [-4.841, 7.588, 15.33], [0.907, 4.916, 15.338], [-4.216, 4.975, 15.361], [-1.001, 1.509, 15.659], [-8.015, 9.594, 15.678], [-7.358, 6.91, 15.688], [-1.658, 4.236, 15.684], [-2.293, 6.923, 15.698], [-6.744, 4.198, 15.705], [0.092, 3.281, 17.38], [-0.528, 5.98, 17.386], [-4.973, 3.283, 17.387], [-5.619, 5.969, 17.403], [-6.254, 8.672, 17.38], [-10.695, 5.974, 17.381], [-2.458, 2.556, 17.724], [-3.095, 5.24, 17.73], [-3.736, 7.955, 17.716], [-8.182, 5.245, 17.734], [-8.815, 7.941, 17.705], [1.982, 5.246, 17.713], [-1.313, 4.316, 19.395], [-1.963, 7.019, 19.401], [-6.397, 4.323, 19.402], [-7.045, 7.021, 19.404], [-7.672, 9.707, 19.394], [-0.69, 1.63, 19.401], [-3.873, 3.594, 19.755], [-4.525, 6.3, 19.762], [-5.149, 8.985, 19.747], [-9.603, 6.297, 19.752], [1.202, 3.59, 19.745], [0.559, 6.291, 19.748], [-2.742, 5.368, 21.426], [-3.379, 8.063, 21.43], [-7.823, 5.374, 21.426], [-8.465, 8.066, 21.446], [2.343, 5.36, 21.41], [-2.11, 2.658, 21.449], [-5.31, 4.647, 21.766], [-5.939, 7.332, 21.77], [-6.575, 10.026, 21.762], [0.407, 1.944, 21.77], [-0.227, 4.646, 21.764], [-0.867, 7.324, 21.772]]}, "structure_relaxed_in_r2scan": {"lattice_angstrom": [[3.81, 5.388, 0.0], [-11.43, 5.388, 0.0], [3.621, -1.82, 41.044]], "species": ["Ru", "Ru", "Ru", "Ru", "Ru", "Ru", "Ru", "Ru", "Ru", "Ru", "Ru", "Ru", "Ru", "Ru", "Ru", "Ru", "Ru", "Ru", "Ru", "Ru", "Ru", "Ru", "Ru", "Ru", "S", "S", "S", "S", "Zn", "Zn", "S", "Zn", "Zn", "Zn", "Zn", "Zn", "S", "S", "Zn", "S", "S", "S", "S", "S", "S", "Zn", "Zn", "Zn", "Zn", "Zn", "Zn", "Zn", "Zn", "S", "S", "S", "S", "S", "S", "S", "S", "Zn", "Zn", "Zn", "Zn", "S", "S", "S", "S", "Zn", "Zn", "Zn", "Zn", "S", "S", "S", "S", "Zn", "Zn", "Zn", "Zn", "S", "S", "S", "S", "Zn", "Zn", "Zn", "Zn", "S", "S", "S", "S", "Zn", "Zn", "Zn", "Zn", "S", "S", "S", "S", "Zn", "Zn", "Zn", "Zn", "S", "S", "S", "S", "Zn", "Zn", "Zn", "Zn", "S", "S", "Zn", "Zn", "S", "S", "Zn", "Zn", "Zn", "S", "Zn", "Zn", "S", "S", "S", "Zn", "Zn", "Zn", "Zn", "S", "S", "S", "S", "S", "Ru", "Ru", "Ru", "Ru", "Ru", "Ru", "Ru", "Ru", "Ru", "Ru", "Ru", "Ru", "Ru", "Ru", "Ru", "Ru", "Ru", "Ru", "Ru", "Ru", "Ru", "Ru", "Ru", "Ru", "Ru", "Ru", "Ru", "Ru", "Ru", "Ru", "Ru", "Ru", "Ru", "Ru", "Ru", "Ru", "Ru", "Ru", "Ru", "Ru", "Ru", "Ru", "Ru", "Ru", "Ru", "Ru", "Ru", "Ru", "Ru", "Ru", "Ru", "Ru", "Ru", "Ru", "Ru", "Ru", "Ru", "Ru", "Ru", "Ru"], "cartesian_positions_angstrom": [[-1.499, 2.797, -17.625], [-2.747, 8.201, -17.598], [-7.219, 5.512, -17.588], [-2.156, 5.511, -17.576], [-7.816, 8.214, -17.601], [2.92, 5.513, -17.565], [-9.785, 4.83, -17.27], [1.062, 2.122, -17.246], [-5.269, 7.462, -17.236], [-4.051, 2.093, -17.218], [0.412, 4.808, -17.217], [-4.67, 4.81, -17.212], [-7.954, 3.915, -15.658], [-2.865, 3.87, -15.59], [1.574, 6.578, -15.539], [2.201, 3.9, -15.533], [-8.579, 6.594, -15.531], [-3.518, 6.6, -15.368], [-1.018, 5.887, -15.33], [-6.073, 5.802, -15.273], [-11.086, 5.903, -15.284], [-0.348, 3.182, -15.268], [-5.469, 3.128, -15.268], [-6.649, 8.531, -15.242], [-9.406, 4.87, -14.069], [1.409, 2.293, -13.96], [-2.041, 2.657, -13.795], [-5.406, 7.289, -13.732], [0.6, 5.02, -13.638], [-4.234, 4.739, -13.63], [-1.966, 6.967, -13.55], [-6.929, 4.478, -13.379], [-8.182, 10.035, -13.362], [-5.677, 8.055, -11.493], [1.75, 2.646, -11.488], [-1.891, 2.996, -11.45], [0.069, 4.244, -11.449], [-3.907, 4.128, -11.388], [-1.836, 7.954, -11.338], [-7.682, 9.25, -11.308], [-7.542, 3.928, -11.278], [-1.858, 1.466, -9.638], [-9.567, 6.673, -9.601], [-5.728, 6.759, -9.536], [-1.884, 6.674, -9.445], [-7.677, 10.756, -9.532], [-7.606, 5.407, -9.499], [0.093, 5.458, -9.491], [-3.848, 5.415, -9.469], [-9.531, 8.042, -7.671], [-1.877, 2.726, -7.657], [-5.729, 8.107, -7.627], [-1.911, 8.092, -7.594], [0.041, 4.059, -7.632], [-7.651, 9.428, -7.62], [-7.625, 4.051, -7.602], [-3.81, 4.037, -7.601], [-5.717, 6.745, -5.726], [-1.9, 6.728, -5.705], [-9.532, 6.734, -5.734], [-1.898, 1.37, -5.744], [-7.623, 5.397, -5.701], [-3.812, 5.394, -5.703], [-0.011, -0.001, -5.712], [0.017, 5.392, -5.711], [-7.62, 4.041, -3.81], [-3.81, 4.041, -3.81], [-7.62, 9.429, -3.81], [0.0, 4.041, -3.81], [-5.715, 8.082, -3.81], [-5.715, 2.694, -3.81], [-9.525, 8.082, -3.81], [-1.905, 2.694, -3.81], [-5.715, 6.735, -1.905], [-1.905, 6.735, -1.905], [-9.525, 6.735, -1.905], [-1.905, 1.347, -1.905], [-7.62, 5.388, -1.905], [-3.81, 5.388, -1.905], [0.0, 0.0, -1.905], [0.0, 5.388, -1.905], [-7.62, 4.041, 0.0], [-3.81, 4.041, 0.0], [-7.62, 9.429, 0.0], [0.0, 4.041, 0.0], [-5.715, 8.082, 0.0], [-5.715, 2.694, 0.0], [-9.525, 8.082, 0.0], [-1.905, 2.694, 0.0], [-5.715, 6.735, 1.905], [-1.905, 6.735, 1.905], [-9.525, 6.735, 1.905], [-1.905, 1.347, 1.905], [-7.62, 5.388, 1.905], [-3.81, 5.388, 1.905], [0.0, 0.0, 1.905], [0.0, 5.388, 1.905], [-7.62, 4.041, 3.81], [-3.81, 4.041, 3.81], [-7.62, 9.429, 3.81], [0.0, 4.041, 3.81], [-5.715, 8.082, 3.81], [-5.715, 2.694, 3.81], [1.905, 2.694, 3.81], [-1.905, 2.694, 3.81], [-5.669, 6.747, 5.718], [-1.921, 6.742, 5.731], [-9.524, 6.717, 5.701], [-1.926, 1.319, 5.655], [-7.588, 5.413, 5.717], [-3.8, 5.348, 5.766], [-0.014, -0.004, 5.728], [-0.022, 5.374, 5.743], [-7.6, 9.362, 7.586], [-0.063, 3.99, 7.618], [-5.621, 8.178, 7.562], [-9.574, 8.109, 7.571], [-3.812, 4.005, 7.708], [-7.552, 4.156, 7.699], [-1.906, 8.081, 7.648], [-1.92, 2.597, 7.601], [-7.596, 5.732, 9.445], [-1.872, 1.161, 9.33], [-7.615, 10.691, 9.494], [0.086, 5.327, 9.544], [-1.887, 6.578, 9.459], [-9.643, 6.82, 9.501], [-5.612, 6.949, 9.515], [-3.901, 5.377, 9.607], [-1.869, 7.272, 11.586], [-5.189, 7.674, 11.706], [1.321, 2.022, 11.716], [-7.51, 5.345, 11.768], [-1.588, 2.8, 11.76], [-7.446, 9.773, 11.8], [-4.315, 4.82, 12.028], [0.557, 5.015, 12.078], [2.275, 3.865, 13.29], [-2.18, 1.268, 13.335], [-2.763, 3.866, 13.397], [-3.453, 6.582, 13.389], [-7.842, 3.845, 13.399], [-8.481, 6.543, 13.44], [-6.01, 5.82, 13.536], [-0.268, 3.142, 13.609], [-11.051, 5.829, 13.64], [-6.626, 8.55, 13.654], [-0.88, 5.892, 13.689], [-5.308, 3.143, 13.683], [-9.901, 7.63, 15.316], [-3.52, 2.244, 15.335], [-9.257, 4.926, 15.309], [-4.845, 7.592, 15.328], [0.913, 4.912, 15.332], [-4.222, 4.977, 15.342], [-0.991, 1.529, 15.642], [-8.006, 9.615, 15.677], [-7.353, 6.932, 15.682], [-1.643, 4.249, 15.69], [-2.273, 6.952, 15.687], [-6.722, 4.212, 15.696], [0.085, 3.271, 17.368], [-0.532, 5.99, 17.39], [-4.987, 3.28, 17.365], [-5.621, 5.977, 17.383], [-6.275, 8.666, 17.37], [-10.694, 5.978, 17.38], [-2.473, 2.553, 17.713], [-3.095, 5.24, 17.71], [-3.741, 7.957, 17.71], [-8.197, 5.234, 17.7], [-8.819, 7.936, 17.709], [1.964, 5.244, 17.708], [-1.327, 4.314, 19.4], [-1.968, 7.014, 19.4], [-6.414, 4.33, 19.392], [-7.051, 7.006, 19.401], [-7.687, 9.709, 19.39], [-0.7, 1.624, 19.403], [-3.889, 3.606, 19.736], [-4.539, 6.298, 19.742], [-5.168, 8.986, 19.726], [-9.616, 6.295, 19.737], [1.183, 3.596, 19.734], [0.548, 6.289, 19.742], [-2.773, 5.37, 21.432], [-3.4, 8.058, 21.423], [-7.842, 5.362, 21.414], [-8.476, 8.071, 21.441], [2.323, 5.361, 21.425], [-2.126, 2.666, 21.432], [-5.33, 4.64, 21.742], [-5.976, 7.332, 21.76], [-6.596, 10.026, 21.751], [0.399, 1.948, 21.765], [-0.25, 4.641, 21.766], [-0.881, 7.332, 21.771]]}}, {"contact_face": "(10-11)", "contact_strains_percent": [-0.4, -2.1], "area_angstrom2": 102.6, "formula": "Ru112S70Zn65", "electron_barrier_eV": 1.24, "hole_barrier_eV": 2.12, "interface_energy_J_per_m2": 1.99, "k_mesh": [6, 2, 1], "largest_force_eV_per_angstrom": 0.024, "relaxation_settled": true, "thickest_mixed_layer_angstrom": 0.0, "contact_atoms": 112, "contact_atoms_over_3.6_angstrom_from_the_semiconductors": 75, "structure_from_the_learned_potential": {"lattice_angstrom": [[0.0, 5.388, 0.0], [-19.049, 0.0, 0.0], [-4.791, -0.197, 41.311]], "species": ["Ru", "Ru", "Ru", "Ru", "Ru", "Ru", "Ru", "Ru", "Ru", "Ru", "Ru", "Ru", "Ru", "Ru", "Ru", "Ru", "Ru", "Ru", "Ru", "Ru", "Ru", "Ru", "Ru", "Ru", "Ru", "Ru", "Ru", "Ru", "Ru", "Ru", "Ru", "Ru", "S", "S", "S", "S", "Zn", "S", "Zn", "Zn", "S", "Zn", "S", "Zn", "S", "Zn", "Zn", "S", "S", "Zn", "S", "S", "S", "S", "S", "Zn", "Zn", "Zn", "Zn", "Zn", "Zn", "Zn", "Zn", "Zn", "Zn", "S", "S", "S", "S", "S", "S", "S", "S", "S", "S", "Zn", "Zn", "Zn", "Zn", "Zn", "S", "S", "S", "S", "S", "Zn", "Zn", "Zn", "Zn", "Zn", "S", "S", "S", "S", "S", "Zn", "Zn", "Zn", "Zn", "Zn", "S", "S", "S", "S", "S", "Zn", "Zn", "Zn", "Zn", "Zn", "S", "S", "S", "S", "S", "Zn", "Zn", "Zn", "Zn", "Zn", "S", "S", "S", "S", "S", "Zn", "Zn", "Zn", "Zn", "Zn", "S", "S", "S", "S", "S", "Zn", "Zn", "Zn", "Zn", "Zn", "S", "S", "S", "S", "S", "Zn", "Zn", "Zn", "Zn", "Zn", "Zn", "Zn", "Zn", "S", "Zn", "S", "Zn", "S", "S", "S", "Zn", "Zn", "S", "S", "S", "S", "S", "Ru", "Ru", "Ru", "Ru", "Ru", "Ru", "Ru", "Ru", "Ru", "Ru", "Ru", "Ru", "Ru", "Ru", "Ru", "Ru", "Ru", "Ru", "Ru", "Ru", "Ru", "Ru", "Ru", "Ru", "Ru", "Ru", "Ru", "Ru", "Ru", "Ru", "Ru", "Ru", "Ru", "Ru", "Ru", "Ru", "Ru", "Ru", "Ru", "Ru", "Ru", "Ru", "Ru", "Ru", "Ru", "Ru", "Ru", "Ru", "Ru", "Ru", "Ru", "Ru", "Ru", "Ru", "Ru", "Ru", "Ru", "Ru", "Ru", "Ru", "Ru", "Ru", "Ru", "Ru", "Ru", "Ru", "Ru", "Ru", "Ru", "Ru", "Ru", "Ru", "Ru", "Ru", "Ru", "Ru", "Ru", "Ru", "Ru", "Ru"], "cartesian_positions_angstrom": [[-11.069, 3.597, -17.648], [-1.533, 0.89, -17.629], [-15.826, 2.262, -17.622], [-6.289, 2.238, -17.6], [-6.29, 4.928, -17.597], [-1.527, 3.591, -17.612], [-11.053, 0.906, -17.594], [-15.825, 4.952, -17.582], [-13.276, 2.254, -17.305], [-18.02, 0.931, -17.305], [-3.756, 4.921, -17.286], [-18.012, 3.608, -17.303], [-8.484, 0.889, -17.255], [-3.729, 2.234, -17.264], [-8.499, 3.587, -17.243], [-13.259, 4.947, -17.255], [-0.488, 4.93, -15.629], [-0.467, 2.251, -15.593], [-10.033, 4.916, -15.574], [-14.797, 0.915, -15.579], [-10.033, 2.238, -15.561], [-14.812, 3.622, -15.55], [-5.236, 0.857, -15.53], [-5.246, 3.592, -15.525], [-12.216, 3.579, -15.312], [-2.652, 0.856, -15.297], [-2.646, 3.588, -15.288], [-7.462, 4.9, -15.252], [-16.982, 2.322, -15.269], [-12.238, 0.862, -15.257], [-17.062, 4.971, -15.263], [-7.474, 2.266, -15.227], [-8.918, 0.91, -13.928], [-13.537, 2.218, -13.898], [-5.724, 2.21, -13.699], [-1.801, 2.178, -13.641], [-4.049, 4.937, -13.553], [-17.315, 1.122, -13.356], [-15.354, 5.013, -13.352], [-11.28, 4.912, -13.322], [-7.612, 4.172, -11.544], [-13.387, 2.68, -11.499], [-19.011, 4.164, -11.534], [-17.298, 2.676, -11.433], [-3.822, 4.144, -11.408], [-5.754, 2.856, -11.348], [-1.818, 2.9, -11.338], [-15.278, 3.975, -11.357], [-11.402, 3.943, -11.307], [-9.361, 2.911, -11.046], [-13.35, 1.322, -9.606], [-1.876, 1.39, -9.573], [-5.724, 1.39, -9.562], [-17.153, 1.354, -9.523], [-9.508, 1.294, -9.481], [-19.035, 5.348, -9.584], [-7.566, 5.349, -9.56], [-3.791, 5.481, -9.509], [-15.286, 5.387, -9.496], [-11.453, 5.398, -9.46], [-13.352, 2.677, -7.65], [-1.891, 2.706, -7.638], [-5.698, 2.711, -7.622], [-17.168, 2.699, -7.619], [-9.506, 2.69, -7.574], [-3.802, 4.07, -7.643], [-7.614, 4.046, -7.624], [-0.002, 4.065, -7.624], [-15.239, 4.034, -7.614], [-11.433, 4.019, -7.605], [-13.337, 1.347, -5.739], [-9.524, 1.33, -5.705], [-5.708, 1.353, -5.73], [-1.906, 1.36, -5.73], [-17.145, 1.349, -5.718], [-11.44, -0.002, -5.695], [-7.604, 0.001, -5.703], [-3.799, 0.001, -5.708], [-0.005, 0.006, -5.708], [-15.247, -0.001, -5.703], [-11.43, 4.041, -3.81], [-7.62, 4.041, -3.81], [-3.81, 4.041, -3.81], [0.0, 4.041, -3.81], [-15.24, 4.041, -3.81], [-9.525, 2.694, -3.81], [-5.715, 2.694, -3.81], [-1.905, 2.694, -3.81], [-17.144, 2.694, -3.81], [-13.335, 2.694, -3.81], [-9.525, 1.347, -1.905], [-5.715, 1.347, -1.905], [-1.905, 1.347, -1.905], [-17.144, 1.347, -1.905], [-13.335, 1.347, -1.905], [-7.62, 0.0, -1.905], [-3.81, 0.0, -1.905], [0.0, 0.0, -1.905], [-15.24, 0.0, -1.905], [-11.43, 0.0, -1.905], [-7.62, 4.041, 0.0], [-3.81, 4.041, 0.0], [0.0, 4.041, 0.0], [-15.24, 4.041, 0.0], [-11.43, 4.041, 0.0], [-5.715, 2.694, 0.0], [-1.905, 2.694, 0.0], [-17.144, 2.694, 0.0], [-13.335, 2.694, 0.0], [-9.525, 2.694, 0.0], [-5.715, 1.347, 1.905], [-1.905, 1.347, 1.905], [-17.144, 1.347, 1.905], [-13.335, 1.347, 1.905], [-9.525, 1.347, 1.905], [-3.81, 0.0, 1.905], [0.0, 0.0, 1.905], [-15.24, 0.0, 1.905], [-11.43, 0.0, 1.905], [-7.62, 0.0, 1.905], [-3.81, 4.041, 3.81], [0.0, 4.041, 3.81], [-15.24, 4.041, 3.81], [-11.43, 4.041, 3.81], [-7.62, 4.041, 3.81], [-1.905, 2.694, 3.81], [-17.144, 2.694, 3.81], [-13.335, 2.694, 3.81], [-9.525, 2.694, 3.81], [-5.715, 2.694, 3.81], [-1.911, 1.338, 5.717], [-17.131, 1.328, 5.711], [-13.337, 1.363, 5.745], [-9.536, 1.361, 5.719], [-5.717, 1.356, 5.726], [-0.005, 0.0, 5.684], [-15.206, -0.021, 5.739], [-11.436, -0.002, 5.706], [-7.637, 0.013, 5.704], [-3.819, -0.005, 5.712], [-0.024, 3.954, 7.562], [-11.446, 4.04, 7.623], [-7.63, 4.067, 7.625], [-3.802, 4.047, 7.644], [-15.213, 4.048, 7.706], [-17.094, 2.723, 7.568], [-5.727, 2.752, 7.596], [-9.521, 2.689, 7.655], [-1.965, 2.618, 7.666], [-13.337, 2.64, 7.724], [-0.146, 0.219, 9.08], [-11.418, 0.343, 9.159], [-7.713, 0.155, 9.398], [-17.159, 1.229, 9.382], [-3.779, 5.475, 9.459], [-5.71, 1.386, 9.479], [-15.084, 5.432, 9.591], [-9.534, 1.471, 9.59], [-1.926, 1.412, 9.633], [-13.308, 1.451, 9.701], [-17.428, 2.038, 11.44], [-5.577, 2.073, 11.654], [-7.685, 4.764, 11.685], [-3.913, 4.756, 11.791], [-15.166, 4.731, 11.983], [-0.74, 3.424, 12.045], [-10.543, 3.375, 12.061], [-2.183, 4.781, 13.334], [-16.47, 3.374, 13.373], [-2.197, 2.03, 13.358], [-6.983, 3.376, 13.363], [-11.784, 4.797, 13.383], [-11.796, 1.988, 13.402], [-16.514, 0.685, 13.418], [-7.014, 0.738, 13.404], [-9.187, 4.75, 13.548], [-4.416, 3.381, 13.628], [-4.413, 0.72, 13.633], [-9.199, 2.053, 13.656], [-13.958, 0.699, 13.694], [-18.68, 4.742, 13.682], [-18.678, 2.038, 13.687], [-13.936, 3.39, 13.708], [-10.694, 0.692, 15.35], [-1.171, 0.71, 15.353], [-15.478, 2.05, 15.376], [-5.946, 4.744, 15.36], [-10.705, 3.404, 15.356], [-1.186, 3.396, 15.368], [-5.92, 2.059, 15.374], [-15.463, 4.746, 15.433], [-8.157, 3.396, 15.672], [-3.385, 2.052, 15.695], [-17.671, 3.404, 15.71], [-12.91, 4.744, 15.714], [-3.38, 4.748, 15.702], [-12.916, 2.046, 15.734], [-8.14, 0.708, 15.719], [-17.66, 0.71, 15.766], [-4.84, 3.404, 17.462], [-4.835, 0.706, 17.455], [-0.075, 2.064, 17.474], [-14.365, 3.399, 17.487], [-0.083, 4.745, 17.471], [-14.357, 0.698, 17.479], [-9.608, 2.055, 17.455], [-9.601, 4.738, 17.457], [-2.28, 3.404, 17.788], [-2.275, 0.707, 17.792], [-16.56, 2.055, 17.818], [-11.8, 3.4, 17.803], [-16.563, 4.739, 17.824], [-11.794, 0.696, 17.812], [-7.046, 2.057, 17.78], [-7.042, 4.742, 17.791], [-3.75, 2.055, 19.523], [-3.756, 4.749, 19.515], [-18.039, 0.706, 19.537], [-13.269, 2.048, 19.544], [-18.04, 3.399, 19.539], [-13.272, 4.741, 19.538], [-8.515, 0.703, 19.521], [-8.516, 3.395, 19.523], [-1.191, 2.053, 19.876], [-1.197, 4.748, 19.87], [-15.475, 0.701, 19.89], [-10.714, 2.046, 19.884], [-15.476, 3.396, 19.894], [-10.716, 4.74, 19.883], [-5.959, 0.706, 19.868], [-5.96, 3.398, 19.868], [-2.666, 0.713, 21.593], [-2.671, 3.401, 21.585], [-16.957, 4.751, 21.614], [-12.186, 0.702, 21.628], [-16.959, 2.046, 21.608], [-12.192, 3.391, 21.621], [-7.432, 4.74, 21.601], [-7.432, 2.048, 21.602], [-0.109, 0.703, 21.942], [-0.114, 3.403, 21.948], [-14.39, 4.75, 21.952], [-9.627, 0.698, 21.942], [-14.384, 2.043, 21.954], [-9.635, 3.387, 21.945], [-4.865, 4.751, 21.927], [-4.871, 2.052, 21.926]]}, "structure_relaxed_in_r2scan": {"lattice_angstrom": [[0.0, 5.388, 0.0], [-19.049, 0.0, 0.0], [-4.717, -0.185, 41.287]], "species": ["Ru", "Ru", "Ru", "Ru", "Ru", "Ru", "Ru", "Ru", "Ru", "Ru", "Ru", "Ru", "Ru", "Ru", "Ru", "Ru", "Ru", "Ru", "Ru", "Ru", "Ru", "Ru", "Ru", "Ru", "Ru", "Ru", "Ru", "Ru", "Ru", "Ru", "Ru", "Ru", "S", "S", "S", "S", "Zn", "S", "Zn", "Zn", "S", "Zn", "S", "Zn", "S", "Zn", "Zn", "S", "S", "Zn", "S", "S", "S", "S", "S", "Zn", "Zn", "Zn", "Zn", "Zn", "Zn", "Zn", "Zn", "Zn", "Zn", "S", "S", "S", "S", "S", "S", "S", "S", "S", "S", "Zn", "Zn", "Zn", "Zn", "Zn", "S", "S", "S", "S", "S", "Zn", "Zn", "Zn", "Zn", "Zn", "S", "S", "S", "S", "S", "Zn", "Zn", "Zn", "Zn", "Zn", "S", "S", "S", "S", "S", "Zn", "Zn", "Zn", "Zn", "Zn", "S", "S", "S", "S", "S", "Zn", "Zn", "Zn", "Zn", "Zn", "S", "S", "S", "S", "S", "Zn", "Zn", "Zn", "Zn", "Zn", "S", "S", "S", "S", "S", "Zn", "Zn", "Zn", "Zn", "Zn", "S", "S", "S", "S", "S", "Zn", "Zn", "Zn", "Zn", "Zn", "Zn", "Zn", "Zn", "S", "Zn", "S", "Zn", "S", "S", "S", "Zn", "Zn", "S", "S", "S", "S", "S", "Ru", "Ru", "Ru", "Ru", "Ru", "Ru", "Ru", "Ru", "Ru", "Ru", "Ru", "Ru", "Ru", "Ru", "Ru", "Ru", "Ru", "Ru", "Ru", "Ru", "Ru", "Ru", "Ru", "Ru", "Ru", "Ru", "Ru", "Ru", "Ru", "Ru", "Ru", "Ru", "Ru", "Ru", "Ru", "Ru", "Ru", "Ru", "Ru", "Ru", "Ru", "Ru", "Ru", "Ru", "Ru", "Ru", "Ru", "Ru", "Ru", "Ru", "Ru", "Ru", "Ru", "Ru", "Ru", "Ru", "Ru", "Ru", "Ru", "Ru", "Ru", "Ru", "Ru", "Ru", "Ru", "Ru", "Ru", "Ru", "Ru", "Ru", "Ru", "Ru", "Ru", "Ru", "Ru", "Ru", "Ru", "Ru", "Ru", "Ru"], "cartesian_positions_angstrom": [[-11.094, 3.583, -17.66], [-1.548, 0.884, -17.645], [-15.838, 2.259, -17.616], [-6.304, 2.239, -17.622], [-6.323, 4.916, -17.614], [-1.554, 3.59, -17.63], [-11.065, 0.898, -17.596], [-15.842, 4.948, -17.58], [-13.277, 2.244, -17.292], [-18.038, 0.926, -17.287], [-3.78, 4.921, -17.293], [-18.041, 3.593, -17.284], [-8.494, 0.88, -17.261], [-3.751, 2.228, -17.223], [-8.523, 3.584, -17.24], [-13.287, 4.943, -17.211], [-0.474, 4.938, -15.639], [-0.475, 2.24, -15.618], [-10.019, 4.921, -15.566], [-14.787, 0.913, -15.556], [-10.028, 2.221, -15.553], [-14.793, 3.602, -15.548], [-5.244, 0.867, -15.534], [-5.248, 3.58, -15.512], [-12.188, 3.567, -15.282], [-2.647, 0.861, -15.29], [-2.629, 3.575, -15.282], [-7.45, 4.898, -15.272], [-17.002, 2.3, -15.255], [-12.236, 0.859, -15.215], [-17.064, 4.959, -15.257], [-7.468, 2.266, -15.21], [-8.943, 0.902, -13.941], [-13.548, 2.225, -13.876], [-5.717, 2.198, -13.702], [-1.753, 2.166, -13.662], [-4.06, 4.922, -13.569], [-17.203, 1.139, -13.301], [-15.329, 4.965, -13.37], [-11.3, 4.91, -13.312], [-7.6, 4.164, -11.536], [-13.378, 2.689, -11.484], [-19.001, 4.171, -11.532], [-17.285, 2.684, -11.438], [-3.815, 4.146, -11.411], [-5.741, 2.855, -11.335], [-1.808, 2.909, -11.344], [-15.265, 3.988, -11.34], [-11.391, 3.944, -11.3], [-9.353, 2.903, -11.052], [-13.34, 1.328, -9.589], [-1.873, 1.394, -9.572], [-5.717, 1.385, -9.55], [-17.149, 1.362, -9.511], [-9.499, 1.294, -9.474], [-19.026, 5.353, -9.593], [-7.56, 5.344, -9.566], [-3.783, 5.483, -9.516], [-15.28, 5.403, -9.498], [-11.448, 5.403, -9.464], [-13.346, 2.687, -7.652], [-1.887, 2.71, -7.645], [-5.695, 2.714, -7.623], [-17.164, 2.708, -7.621], [-9.502, 2.693, -7.579], [-3.798, 4.071, -7.642], [-7.609, 4.047, -7.617], [0.0, 4.07, -7.621], [-15.236, 4.04, -7.611], [-11.426, 4.023, -7.6], [-13.335, 1.351, -5.733], [-9.522, 1.334, -5.702], [-5.705, 1.355, -5.724], [-1.904, 1.363, -5.727], [-17.142, 1.353, -5.714], [-11.439, 0.0, -5.704], [-7.602, 0.004, -5.711], [-3.796, 0.002, -5.718], [-0.003, 0.008, -5.716], [-15.244, 0.003, -5.711], [-11.43, 4.041, -3.81], [-7.62, 4.041, -3.81], [-3.81, 4.041, -3.81], [0.0, 4.041, -3.81], [-15.24, 4.041, -3.81], [-9.525, 2.694, -3.81], [-5.715, 2.694, -3.81], [-1.905, 2.694, -3.81], [-17.144, 2.694, -3.81], [-13.335, 2.694, -3.81], [-9.525, 1.347, -1.905], [-5.715, 1.347, -1.905], [-1.905, 1.347, -1.905], [-17.144, 1.347, -1.905], [-13.335, 1.347, -1.905], [-7.62, 0.0, -1.905], [-3.81, 0.0, -1.905], [0.0, 0.0, -1.905], [-15.24, 0.0, -1.905], [-11.43, 0.0, -1.905], [-7.62, 4.041, 0.0], [-3.81, 4.041, 0.0], [0.0, 4.041, 0.0], [-15.24, 4.041, 0.0], [-11.43, 4.041, 0.0], [-5.715, 2.694, 0.0], [-1.905, 2.694, 0.0], [-17.144, 2.694, 0.0], [-13.335, 2.694, 0.0], [-9.525, 2.694, 0.0], [-5.715, 1.347, 1.905], [-1.905, 1.347, 1.905], [-17.144, 1.347, 1.905], [-13.335, 1.347, 1.905], [-9.525, 1.347, 1.905], [-3.81, 0.0, 1.905], [0.0, 0.0, 1.905], [-15.24, 0.0, 1.905], [-11.43, 0.0, 1.905], [-7.62, 0.0, 1.905], [-3.81, 4.041, 3.81], [0.0, 4.041, 3.81], [-15.24, 4.041, 3.81], [-11.43, 4.041, 3.81], [-7.62, 4.041, 3.81], [-1.905, 2.694, 3.81], [-17.144, 2.694, 3.81], [-13.335, 2.694, 3.81], [-9.525, 2.694, 3.81], [-5.715, 2.694, 3.81], [-1.911, 1.338, 5.711], [-17.132, 1.331, 5.707], [-13.337, 1.363, 5.736], [-9.536, 1.364, 5.711], [-5.716, 1.356, 5.719], [-0.005, 0.0, 5.692], [-15.209, -0.018, 5.746], [-11.436, 0.001, 5.71], [-7.639, 0.019, 5.707], [-3.817, -0.002, 5.715], [-0.026, 3.956, 7.564], [-11.448, 4.041, 7.617], [-7.628, 4.069, 7.619], [-3.804, 4.044, 7.636], [-15.215, 4.048, 7.701], [-17.096, 2.722, 7.579], [-5.728, 2.752, 7.596], [-9.525, 2.697, 7.656], [-1.964, 2.614, 7.673], [-13.34, 2.64, 7.721], [-0.148, 0.203, 9.109], [-11.425, 0.339, 9.166], [-7.713, 0.162, 9.389], [-17.159, 1.221, 9.38], [-3.794, 5.479, 9.446], [-5.717, 1.398, 9.481], [-15.076, 5.434, 9.595], [-9.537, 1.468, 9.572], [-1.936, 1.401, 9.628], [-13.305, 1.459, 9.696], [-17.389, 2.071, 11.421], [-5.586, 2.068, 11.667], [-7.745, 4.772, 11.702], [-3.946, 4.744, 11.798], [-15.136, 4.737, 11.99], [-0.736, 3.42, 12.063], [-10.579, 3.363, 12.081], [-2.212, 4.79, 13.322], [-16.496, 3.379, 13.341], [-2.234, 2.031, 13.383], [-7.028, 3.388, 13.353], [-11.803, 4.827, 13.366], [-11.853, 1.989, 13.389], [-16.568, 0.678, 13.388], [-7.047, 0.738, 13.396], [-9.207, 4.76, 13.587], [-4.44, 3.399, 13.637], [-4.439, 0.715, 13.621], [-9.255, 2.061, 13.645], [-13.995, 0.686, 13.683], [-18.703, 4.732, 13.679], [-18.713, 2.052, 13.68], [-13.971, 3.412, 13.717], [-10.714, 0.692, 15.344], [-1.171, 0.716, 15.354], [-15.479, 2.052, 15.347], [-5.949, 4.749, 15.324], [-10.715, 3.412, 15.352], [-1.201, 3.394, 15.375], [-5.923, 2.058, 15.387], [-15.495, 4.75, 15.43], [-8.163, 3.392, 15.689], [-3.377, 2.05, 15.713], [-17.68, 3.402, 15.718], [-12.917, 4.752, 15.707], [-3.392, 4.76, 15.727], [-12.92, 2.047, 15.753], [-8.152, 0.714, 15.72], [-17.661, 0.708, 15.785], [-4.838, 3.401, 17.455], [-4.83, 0.713, 17.444], [-0.067, 2.062, 17.464], [-14.373, 3.397, 17.476], [-0.08, 4.748, 17.468], [-14.361, 0.699, 17.464], [-9.603, 2.055, 17.434], [-9.604, 4.746, 17.439], [-2.269, 3.407, 17.796], [-2.259, 0.71, 17.799], [-16.552, 2.061, 17.81], [-11.798, 3.406, 17.794], [-16.554, 4.739, 17.822], [-11.792, 0.7, 17.807], [-7.032, 2.061, 17.787], [-7.036, 4.746, 17.775], [-3.727, 2.06, 19.514], [-3.741, 4.75, 19.505], [-18.017, 0.709, 19.524], [-13.25, 2.054, 19.521], [-18.026, 3.404, 19.53], [-13.257, 4.74, 19.518], [-8.497, 0.705, 19.498], [-8.5, 3.404, 19.504], [-1.165, 2.056, 19.886], [-1.17, 4.751, 19.875], [-15.446, 0.705, 19.886], [-10.685, 2.05, 19.87], [-15.455, 3.4, 19.89], [-10.695, 4.746, 19.867], [-5.929, 0.713, 19.864], [-5.934, 3.403, 19.862], [-2.625, 0.713, 21.59], [-2.632, 3.405, 21.59], [-16.92, 4.757, 21.61], [-12.152, 0.704, 21.596], [-16.92, 2.047, 21.593], [-12.162, 3.397, 21.594], [-7.407, 4.745, 21.572], [-7.4, 2.054, 21.586], [-0.058, 0.705, 21.938], [-0.062, 3.412, 21.95], [-14.353, 4.751, 21.944], [-9.586, 0.699, 21.925], [-14.338, 2.051, 21.938], [-9.595, 3.397, 21.932], [-4.828, 4.754, 21.914], [-4.823, 2.059, 21.92]]}}, {"contact_face": "(10-10)", "contact_strains_percent": [2.0, -2.9], "area_angstrom2": 102.6, "formula": "Ru106S72Zn67", "electron_barrier_eV": 1.59, "hole_barrier_eV": 1.76, "interface_energy_J_per_m2": 1.99, "rough_electron_barriers_at_the_semiconductors_upper_and_lower_faces_from_the_field_in_its_middle_eV": [1.49, 1.69], "k_mesh": [4, 2, 1], "largest_force_eV_per_angstrom": 0.093, "relaxation_settled": true, "thickest_mixed_layer_angstrom": 0.0, "contact_atoms": 106, "contact_atoms_over_3.6_angstrom_from_the_semiconductors": 68, "structure_from_the_learned_potential": {"lattice_angstrom": [[-7.62, 5.388, 0.0], [-3.81, -10.776, 0.0], [2.728, -1.488, 40.877]], "species": ["Ru", "Ru", "Ru", "Ru", "Ru", "Ru", "Ru", "Ru", "Ru", "Ru", "Ru", "Ru", "Ru", "Ru", "Ru", "Ru", "Ru", "Ru", "Ru", "Ru", "Ru", "Ru", "Ru", "Ru", "Ru", "Ru", "Ru", "Ru", "Ru", "Ru", "Ru", "Ru", "Ru", "Ru", "Ru", "Ru", "S", "S", "S", "S", "S", "S", "Zn", "Zn", "S", "S", "S", "Zn", "S", "Zn", "S", "S", "Zn", "Zn", "Zn", "S", "S", "S", "S", "Zn", "Zn", "S", "Zn", "Zn", "Zn", "Zn", "Zn", "Zn", "Zn", "Zn", "S", "S", "S", "S", "S", "S", "S", "S", "S", "S", "Zn", "Zn", "Zn", "Zn", "Zn", "S", "S", "S", "S", "S", "Zn", "Zn", "Zn", "Zn", "Zn", "S", "S", "S", "S", "S", "Zn", "Zn", "Zn", "Zn", "Zn", "S", "S", "S", "S", "S", "Zn", "Zn", "Zn", "Zn", "Zn", "S", "S", "S", "S", "S", "Zn", "Zn", "Zn", "Zn", "Zn", "S", "S", "S", "S", "S", "Zn", "Zn", "Zn", "Zn", "Zn", "S", "S", "S", "S", "S", "Zn", "Zn", "Zn", "Zn", "Zn", "S", "S", "S", "Zn", "S", "S", "Zn", "Zn", "Zn", "Zn", "Zn", "Zn", "S", "Zn", "Zn", "S", "Zn", "S", "S", "S", "S", "Zn", "Zn", "Zn", "S", "S", "S", "S", "Zn", "Zn", "Ru", "Ru", "Ru", "Ru", "Ru", "Ru", "Ru", "Ru", "Ru", "Ru", "Ru", "Ru", "Ru", "Ru", "Ru", "Ru", "Ru", "Ru", "Ru", "Ru", "Ru", "Ru", "Ru", "Ru", "Ru", "Ru", "Ru", "Ru", "Ru", "Ru", "Ru", "Ru", "Ru", "Ru", "Ru", "Ru", "Ru", "Ru", "Ru", "Ru", "Ru", "Ru", "Ru", "Ru", "Ru", "Ru", "Ru", "Ru", "Ru", "Ru", "Ru", "Ru", "Ru", "Ru", "Ru", "Ru", "Ru", "Ru", "Ru", "Ru", "Ru", "Ru", "Ru", "Ru", "Ru", "Ru", "Ru", "Ru", "Ru", "Ru"], "cartesian_positions_angstrom": [[-6.735, -8.019, -18.353], [-2.922, -6.202, -18.336], [-8.01, 3.361, -18.335], [-4.193, -3.81, -18.338], [-6.741, 0.972, -18.33], [-1.66, 0.382, -18.331], [-8.007, -5.612, -18.334], [-5.469, -1.427, -18.318], [-9.272, -3.213, -18.317], [-5.462, -5.914, -17.607], [-2.939, -1.726, -17.574], [-4.199, 0.68, -17.568], [-5.471, 3.061, -17.563], [-10.558, -5.307, -17.556], [-7.996, -1.121, -17.546], [-4.179, -8.302, -17.538], [-6.74, -3.522, -17.527], [-1.642, -4.109, -17.517], [-7.343, -6.84, -16.1], [-3.57, -5.01, -16.071], [-1.008, -0.814, -16.047], [-2.296, 1.582, -16.026], [-8.649, -4.419, -16.011], [-6.133, -0.235, -16.004], [-9.892, -1.967, -16.002], [-4.827, -2.645, -15.998], [-7.368, 2.153, -15.99], [-6.005, 4.271, -15.319], [-3.569, -0.518, -15.301], [-4.847, -7.085, -15.293], [-6.072, -4.787, -15.248], [-3.557, -9.467, -15.214], [-8.718, 0.105, -15.206], [-7.364, -2.349, -15.194], [-2.266, -2.919, -15.193], [-4.852, 1.883, -15.15], [-9.311, -3.187, -13.996], [-1.842, -1.034, -13.931], [-5.246, -0.004, -13.872], [-6.555, 2.676, -13.827], [-5.353, -8.764, -13.809], [-5.63, -3.097, -13.79], [-7.732, -6.05, -13.692], [-3.91, -5.54, -13.478], [-1.998, -4.226, -13.273], [-7.639, -6.758, -11.51], [-7.581, -1.208, -11.514], [-5.699, -8.068, -11.446], [-3.837, -6.698, -11.46], [-9.432, -2.479, -11.42], [-3.714, -1.354, -11.377], [-7.666, 4.141, -11.344], [-1.844, -2.666, -11.26], [-5.684, -2.42, -11.263], [-5.834, 2.898, -11.147], [-9.536, -3.998, -9.635], [-5.714, -4.047, -9.587], [-1.919, 1.386, -9.556], [-5.69, 1.312, -9.515], [-7.634, -5.339, -9.578], [-7.609, -0.055, -9.54], [-1.882, -4.094, -9.447], [-3.766, -0.05, -9.531], [-3.804, -5.373, -9.514], [-7.642, 5.414, -9.482], [-9.508, -2.699, -7.661], [-5.7, -2.723, -7.632], [-5.723, 2.692, -7.62], [-5.732, -8.056, -7.636], [-1.896, -2.695, -7.589], [-7.639, -6.704, -7.67], [-3.807, -6.744, -7.63], [-7.598, -1.369, -7.607], [-3.805, -1.356, -7.59], [-7.618, 4.058, -7.582], [-5.71, -4.054, -5.719], [-5.714, 1.35, -5.715], [-1.898, -4.054, -5.698], [-5.724, -9.412, -5.73], [-9.523, -4.029, -5.734], [-3.81, 0.005, -5.704], [-7.625, -5.386, -5.722], [-0.001, 0.021, -5.693], [-3.804, -5.395, -5.715], [-7.612, -0.006, -5.713], [-3.81, -1.347, -3.81], [-7.62, -6.735, -3.81], [-7.62, 4.041, -3.81], [-3.81, -6.735, -3.81], [-7.62, -1.347, -3.81], [-5.715, -8.082, -3.81], [-5.715, -2.694, -3.81], [-9.525, -2.694, -3.81], [-1.905, -2.694, -3.81], [-5.715, 2.694, -3.81], [-5.715, -9.429, -1.905], [-5.715, -4.041, -1.905], [-9.525, -4.041, -1.905], [-1.905, -4.041, -1.905], [-5.715, 1.347, -1.905], [-3.81, -5.388, -1.905], [-3.81, 0.0, -1.905], [-7.62, 0.0, -1.905], [-3.81, -10.776, -1.905], [-7.62, -5.388, -1.905], [-3.81, -6.735, 0.0], [-3.81, -1.347, 0.0], [-7.62, -1.347, 0.0], [-7.62, 4.041, 0.0], [-7.62, -6.735, 0.0], [-1.905, -2.694, 0.0], [-5.715, -8.082, 0.0], [-5.715, 2.694, 0.0], [-9.525, -2.694, 0.0], [-5.715, -2.694, 0.0], [-1.905, -4.041, 1.905], [-5.715, -9.429, 1.905], [-5.715, 1.347, 1.905], [-9.525, -4.041, 1.905], [-5.715, -4.041, 1.905], [-3.81, -10.776, 1.905], [-3.81, -5.388, 1.905], [-7.62, -5.388, 1.905], [-7.62, 0.0, 1.905], [-3.81, 0.0, 1.905], [-7.62, 4.041, 3.81], [-3.81, -6.735, 3.81], [-7.62, -6.735, 3.81], [-7.62, -1.347, 3.81], [-3.81, -1.347, 3.81], [-9.525, -2.694, 3.81], [-1.905, -2.694, 3.81], [-5.715, -2.694, 3.81], [-5.715, 2.694, 3.81], [-5.715, -8.082, 3.81], [-9.528, -4.017, 5.744], [-1.904, -4.061, 5.709], [-5.719, -4.067, 5.698], [-5.725, 1.35, 5.724], [-5.704, -9.422, 5.712], [-7.62, -0.018, 5.733], [0.008, -0.003, 5.714], [-3.818, 0.02, 5.683], [-7.635, -5.378, 5.701], [-3.798, -5.406, 5.734], [-3.834, -1.39, 7.52], [-7.622, 3.993, 7.593], [-7.638, -6.735, 7.608], [-5.719, -8.017, 7.566], [-7.606, -1.318, 7.708], [-3.789, -6.719, 7.719], [-5.733, -2.702, 7.572], [-9.502, -2.67, 7.655], [-1.926, -2.746, 7.642], [-5.702, 2.64, 7.676], [-3.984, -0.017, 9.357], [-0.098, -0.013, 9.409], [-2.011, 1.273, 9.353], [-7.552, 0.302, 9.419], [-7.6, -5.442, 9.51], [-5.731, -4.094, 9.457], [-3.672, -5.219, 9.522], [-9.55, -4.153, 9.517], [-1.852, -3.888, 9.621], [-5.64, 1.514, 9.666], [-3.969, -1.53, 11.17], [-5.821, -2.937, 11.439], [-5.996, -9.029, 11.538], [-9.568, -3.433, 11.673], [-7.129, -6.402, 11.733], [-0.519, -0.646, 11.746], [-7.361, -0.586, 11.747], [-3.438, -6.091, 11.927], [-2.713, -2.915, 12.938], [-5.279, 1.868, 13.026], [-5.285, -7.092, 13.104], [-9.067, 0.088, 13.163], [-7.793, -2.34, 13.175], [-3.981, -9.564, 13.179], [-3.944, -0.488, 13.205], [-6.566, -4.69, 13.21], [-6.517, 4.279, 13.244], [-6.516, -0.165, 13.912], [-2.758, -7.434, 13.905], [-4.005, -4.92, 13.918], [-7.829, -6.875, 13.93], [-1.467, -0.903, 13.945], [-2.776, 1.55, 13.984], [-7.819, 2.167, 14.0], [-5.255, -2.604, 13.999], [-9.066, -4.432, 14.0], [-8.465, -1.107, 15.439], [-4.652, -8.302, 15.448], [-5.901, -5.898, 15.453], [-10.993, -5.316, 15.483], [-7.176, -3.501, 15.495], [-3.373, -1.704, 15.498], [-2.119, -4.096, 15.498], [-5.899, 3.055, 15.518], [-4.66, 0.694, 15.532], [-3.384, -6.204, 16.225], [-7.185, 0.982, 16.248], [-9.725, -3.204, 16.24], [-0.844, -2.022, 16.255], [-8.44, -5.615, 16.251], [-7.183, -7.993, 16.264], [-2.096, 0.382, 16.251], [-5.928, -1.403, 16.254], [-4.645, -3.795, 16.269], [-5.278, -7.097, 17.822], [-4.011, -0.515, 17.803], [-4.006, -9.496, 17.82], [-2.743, -2.907, 17.842], [-6.542, 4.264, 17.812], [-6.546, -4.713, 17.83], [-9.102, 0.092, 17.8], [-5.282, 1.879, 17.854], [-7.829, -2.304, 17.822], [-2.732, 1.577, 18.622], [-5.286, -2.605, 18.629], [-1.467, -0.815, 18.62], [-4.012, -5.006, 18.624], [-7.819, 2.176, 18.631], [-7.815, -6.804, 18.632], [-2.743, -7.394, 18.604], [-6.557, -0.218, 18.626], [-9.083, -4.411, 18.614], [-4.638, -8.297, 20.174], [-3.378, -1.712, 20.187], [-10.99, -5.31, 20.166], [-2.103, -4.106, 20.182], [-5.913, 3.076, 20.19], [-5.916, -5.902, 20.184], [-8.461, -1.112, 20.175], [-4.642, 0.676, 20.181], [-7.182, -3.509, 20.181], [-2.105, 0.383, 20.962], [-4.64, -3.813, 20.977], [-0.839, -2.006, 20.975], [-3.379, -6.193, 20.972], [-7.18, 0.974, 20.971], [-7.181, -8.003, 20.973], [-9.716, -3.218, 20.961], [-5.916, -1.412, 20.972], [-8.454, -5.599, 20.971]]}, "structure_relaxed_in_r2scan": {"lattice_angstrom": [[-7.62, 5.388, 0.0], [-3.81, -10.776, 0.0], [2.735, -1.5, 40.904]], "species": ["Ru", "Ru", "Ru", "Ru", "Ru", "Ru", "Ru", "Ru", "Ru", "Ru", "Ru", "Ru", "Ru", "Ru", "Ru", "Ru", "Ru", "Ru", "Ru", "Ru", "Ru", "Ru", "Ru", "Ru", "Ru", "Ru", "Ru", "Ru", "Ru", "Ru", "Ru", "Ru", "Ru", "Ru", "Ru", "Ru", "S", "S", "S", "S", "S", "S", "Zn", "Zn", "S", "S", "S", "Zn", "S", "Zn", "S", "S", "Zn", "Zn", "Zn", "S", "S", "S", "S", "Zn", "Zn", "S", "Zn", "Zn", "Zn", "Zn", "Zn", "Zn", "Zn", "Zn", "S", "S", "S", "S", "S", "S", "S", "S", "S", "S", "Zn", "Zn", "Zn", "Zn", "Zn", "S", "S", "S", "S", "S", "Zn", "Zn", "Zn", "Zn", "Zn", "S", "S", "S", "S", "S", "Zn", "Zn", "Zn", "Zn", "Zn", "S", "S", "S", "S", "S", "Zn", "Zn", "Zn", "Zn", "Zn", "S", "S", "S", "S", "S", "Zn", "Zn", "Zn", "Zn", "Zn", "S", "S", "S", "S", "S", "Zn", "Zn", "Zn", "Zn", "Zn", "S", "S", "S", "S", "S", "Zn", "Zn", "Zn", "Zn", "Zn", "S", "S", "S", "Zn", "S", "S", "Zn", "Zn", "Zn", "Zn", "Zn", "Zn", "S", "Zn", "Zn", "S", "Zn", "S", "S", "S", "S", "Zn", "Zn", "Zn", "S", "S", "S", "S", "Zn", "Zn", "Ru", "Ru", "Ru", "Ru", "Ru", "Ru", "Ru", "Ru", "Ru", "Ru", "Ru", "Ru", "Ru", "Ru", "Ru", "Ru", "Ru", "Ru", "Ru", "Ru", "Ru", "Ru", "Ru", "Ru", "Ru", "Ru", "Ru", "Ru", "Ru", "Ru", "Ru", "Ru", "Ru", "Ru", "Ru", "Ru", "Ru", "Ru", "Ru", "Ru", "Ru", "Ru", "Ru", "Ru", "Ru", "Ru", "Ru", "Ru", "Ru", "Ru", "Ru", "Ru", "Ru", "Ru", "Ru", "Ru", "Ru", "Ru", "Ru", "Ru", "Ru", "Ru", "Ru", "Ru", "Ru", "Ru", "Ru", "Ru", "Ru", "Ru"], "cartesian_positions_angstrom": [[-6.739, -8.003, -18.374], [-2.934, -6.187, -18.352], [-8.025, 3.38, -18.357], [-4.191, -3.8, -18.36], [-6.732, 0.974, -18.356], [-1.665, 0.4, -18.353], [-8.005, -5.598, -18.368], [-5.482, -1.412, -18.337], [-9.276, -3.211, -18.344], [-5.472, -5.901, -17.623], [-2.952, -1.704, -17.593], [-4.205, 0.686, -17.572], [-5.484, 3.07, -17.598], [-10.562, -5.306, -17.572], [-8.01, -1.108, -17.564], [-4.185, -8.287, -17.566], [-6.748, -3.521, -17.555], [-1.646, -4.098, -17.54], [-7.372, -6.822, -16.114], [-3.584, -5.025, -16.082], [-1.018, -0.795, -16.089], [-2.296, 1.584, -16.024], [-8.652, -4.396, -16.029], [-6.15, -0.219, -16.019], [-9.9, -1.979, -16.026], [-4.826, -2.631, -15.997], [-7.378, 2.166, -16.0], [-6.016, 4.281, -15.313], [-3.568, -0.515, -15.286], [-4.902, -7.07, -15.288], [-6.06, -4.772, -15.244], [-3.563, -9.444, -15.208], [-8.701, 0.13, -15.198], [-7.352, -2.349, -15.208], [-2.288, -2.906, -15.216], [-4.869, 1.907, -15.16], [-9.307, -3.159, -14.026], [-1.802, -1.039, -13.969], [-5.248, 0.008, -13.887], [-6.595, 2.66, -13.861], [-5.348, -8.787, -13.822], [-5.638, -3.06, -13.806], [-7.683, -6.089, -13.701], [-3.901, -5.597, -13.482], [-2.026, -4.222, -13.285], [-7.641, -6.772, -11.508], [-7.583, -1.211, -11.508], [-5.703, -8.088, -11.443], [-3.83, -6.725, -11.439], [-9.426, -2.476, -11.357], [-3.706, -1.339, -11.368], [-7.652, 4.136, -11.332], [-1.848, -2.656, -11.252], [-5.675, -2.413, -11.269], [-5.826, 2.908, -11.078], [-9.53, -4.013, -9.608], [-5.714, -4.043, -9.59], [-1.915, 1.384, -9.541], [-5.689, 1.297, -9.488], [-7.625, -5.345, -9.577], [-7.609, -0.062, -9.537], [-1.881, -4.1, -9.45], [-3.76, -0.053, -9.515], [-3.807, -5.373, -9.514], [-7.646, 5.409, -9.47], [-9.509, -2.699, -7.651], [-5.697, -2.722, -7.634], [-5.724, 2.692, -7.609], [-5.733, -8.05, -7.633], [-1.896, -2.698, -7.592], [-7.641, -6.704, -7.666], [-3.807, -6.742, -7.626], [-7.597, -1.374, -7.603], [-3.802, -1.361, -7.58], [-7.62, 4.053, -7.573], [-5.711, -4.055, -5.718], [-5.713, 1.348, -5.709], [-1.897, -4.055, -5.696], [-5.724, -9.409, -5.729], [-9.525, -4.032, -5.729], [-3.808, 0.004, -5.706], [-7.625, -5.388, -5.724], [-0.005, 0.02, -5.694], [-3.802, -5.395, -5.718], [-7.612, -0.009, -5.717], [-3.81, -1.347, -3.81], [-7.62, -6.735, -3.81], [-7.62, 4.041, -3.81], [-3.81, -6.735, -3.81], [-7.62, -1.347, -3.81], [-5.715, -8.082, -3.81], [-5.715, -2.694, -3.81], [-9.525, -2.694, -3.81], [-1.905, -2.694, -3.81], [-5.715, 2.694, -3.81], [-5.715, -9.429, -1.905], [-5.715, -4.041, -1.905], [-9.525, -4.041, -1.905], [-1.905, -4.041, -1.905], [-5.715, 1.347, -1.905], [-3.81, -5.388, -1.905], [-3.81, 0.0, -1.905], [-7.62, 0.0, -1.905], [-3.81, -10.776, -1.905], [-7.62, -5.388, -1.905], [-3.81, -6.735, 0.0], [-3.81, -1.347, 0.0], [-7.62, -1.347, 0.0], [-7.62, 4.041, 0.0], [-7.62, -6.735, 0.0], [-1.905, -2.694, 0.0], [-5.715, -8.082, 0.0], [-5.715, 2.694, 0.0], [-9.525, -2.694, 0.0], [-5.715, -2.694, 0.0], [-1.905, -4.041, 1.905], [-5.715, -9.429, 1.905], [-5.715, 1.347, 1.905], [-9.525, -4.041, 1.905], [-5.715, -4.041, 1.905], [-3.81, -10.776, 1.905], [-3.81, -5.388, 1.905], [-7.62, -5.388, 1.905], [-7.62, 0.0, 1.905], [-3.81, 0.0, 1.905], [-7.62, 4.041, 3.81], [-3.81, -6.735, 3.81], [-7.62, -6.735, 3.81], [-7.62, -1.347, 3.81], [-3.81, -1.347, 3.81], [-9.525, -2.694, 3.81], [-1.905, -2.694, 3.81], [-5.715, -2.694, 3.81], [-5.715, 2.694, 3.81], [-5.715, -8.082, 3.81], [-9.53, -4.016, 5.741], [-1.904, -4.06, 5.708], [-5.719, -4.067, 5.692], [-5.724, 1.345, 5.714], [-5.706, -9.42, 5.708], [-7.62, -0.019, 5.733], [0.004, -0.002, 5.713], [-3.815, 0.018, 5.686], [-7.637, -5.375, 5.698], [-3.798, -5.406, 5.734], [-3.834, -1.39, 7.524], [-7.627, 3.99, 7.583], [-7.635, -6.739, 7.593], [-5.719, -8.02, 7.57], [-7.606, -1.318, 7.706], [-3.788, -6.728, 7.705], [-5.734, -2.697, 7.566], [-9.498, -2.67, 7.654], [-1.929, -2.746, 7.646], [-5.704, 2.643, 7.658], [-4.008, -0.017, 9.366], [-0.103, -0.008, 9.387], [-2.026, 1.267, 9.348], [-7.547, 0.312, 9.415], [-7.603, -5.44, 9.486], [-5.717, -4.107, 9.431], [-3.658, -5.218, 9.493], [-9.553, -4.153, 9.51], [-1.85, -3.884, 9.623], [-5.645, 1.536, 9.646], [-3.967, -1.533, 11.169], [-5.803, -2.973, 11.434], [-5.962, -9.018, 11.536], [-9.535, -3.451, 11.67], [-7.142, -6.377, 11.724], [-0.496, -0.648, 11.731], [-7.361, -0.574, 11.738], [-3.43, -6.074, 11.934], [-2.713, -2.914, 12.99], [-5.291, 1.879, 13.006], [-5.277, -7.074, 13.084], [-9.066, 0.074, 13.153], [-7.781, -2.318, 13.166], [-3.954, -9.573, 13.161], [-3.952, -0.461, 13.187], [-6.57, -4.698, 13.199], [-6.497, 4.287, 13.239], [-6.517, -0.16, 13.892], [-2.757, -7.421, 13.897], [-4.025, -4.937, 13.918], [-7.81, -6.879, 13.919], [-1.439, -0.899, 13.915], [-2.778, 1.56, 14.003], [-7.815, 2.162, 14.029], [-5.277, -2.616, 14.01], [-9.078, -4.414, 14.009], [-8.467, -1.115, 15.457], [-4.657, -8.306, 15.441], [-5.9, -5.901, 15.472], [-10.992, -5.317, 15.489], [-7.172, -3.495, 15.496], [-3.382, -1.698, 15.506], [-2.122, -4.085, 15.515], [-5.896, 3.049, 15.524], [-4.657, 0.701, 15.545], [-3.375, -6.206, 16.243], [-7.188, 0.979, 16.266], [-9.712, -3.205, 16.262], [-0.836, -2.021, 16.268], [-8.438, -5.602, 16.255], [-7.179, -7.995, 16.281], [-2.093, 0.394, 16.258], [-5.92, -1.394, 16.272], [-4.649, -3.792, 16.274], [-5.273, -7.099, 17.833], [-4.002, -0.516, 17.808], [-4.011, -9.491, 17.831], [-2.739, -2.909, 17.843], [-6.536, 4.266, 17.82], [-6.542, -4.707, 17.835], [-9.098, 0.089, 17.814], [-5.281, 1.882, 17.865], [-7.824, -2.303, 17.834], [-2.729, 1.574, 18.634], [-5.284, -2.598, 18.63], [-1.459, -0.816, 18.628], [-4.011, -5.002, 18.623], [-7.823, 2.183, 18.631], [-7.803, -6.802, 18.632], [-2.739, -7.396, 18.609], [-6.553, -0.217, 18.642], [-9.081, -4.407, 18.623], [-4.634, -8.298, 20.185], [-3.377, -1.708, 20.2], [-10.988, -5.31, 20.18], [-2.105, -4.105, 20.189], [-5.91, 3.076, 20.185], [-5.915, -5.905, 20.186], [-8.457, -1.107, 20.189], [-4.64, 0.675, 20.196], [-7.178, -3.509, 20.189], [-2.104, 0.386, 20.967], [-4.642, -3.813, 20.981], [-0.838, -2.01, 20.98], [-3.376, -6.192, 20.974], [-7.183, 0.981, 20.974], [-7.187, -8.002, 20.978], [-9.713, -3.217, 20.972], [-5.912, -1.417, 20.984], [-8.454, -5.6, 20.97]]}}], "notes_on_the_results": {"notes": ["in cells 1, 3 and 4 the two interfaces together are rich in the semiconductor's anions, as the search could choose among a face's endings and add atoms; a real contact with fewer to draw on could have another barrier", "the search could add or remove atoms at the chemical potentials given, as if from a reservoir, and the interface energy includes what that gained; had the two crystals been their only source, with pure elements left over, the same cells would give 2.24 J/m², or less if those elements reacted in turn", "the calculated gap is 0.2 to 0.4 eV narrower than the measured one"]}, "run_times": ["structure search with the learned potential PET-MAD, 8 runs (184 to 249 atoms): 777 to 2,106 s each on 16 vCPUs (AMD EPYC, Intel Xeon).", "r²SCAN relaxation in our DFT code, 3 runs (237 to 247 atoms): 187 to 1,070 s each on 60 vCPUs (AMD EPYC, Intel Xeon).", "r²SCAN single point in our DFT code (237 atoms): 2,094 s on 60 vCPUs (Intel Xeon).", "r²SCAN relaxation in our DFT code (197 atoms): 314 s on 16 vCPUs (AMD EPYC).", "r²SCAN single point in our DFT code, 3 runs (197 to 247 atoms): 238 to 501 s each on 60 vCPUs (Intel Xeon)."]}